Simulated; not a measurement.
{"formula": "BaRh2(P2O7)2", "space_group": "P-1", "property": "electric field gradients and quadrupole couplings", "method": {"name": "r²SCAN", "program": "dft", "known_error": "In our tests on 74 crystals, 83 quadrupole couplings of various elements lay typically 10% from the measured ones, and within 25% four times in five, though small ones can be far off."}, "notes": ["The gradients are for atoms at rest. Vzz is the tensor's principal value of largest size. A coupling is the size of eQVzz/h, for the isotope's tabulated quadrupole moment Q (Stone, IAEA, INDC(NDS)-0833, 2021). A site's number counts its element's sites in the structure's order.", "The remaining notes are on the crystal's structure and ground state.", "In our tests on compounds of Rh, Ir, Pd, Pt or Au with oxygen or a halogen, the gap in r²SCAN was typically 30 to 50% narrower than HSE06's, which may itself be too wide."], "caution": "Some of these results are doubtful; see the notes after them.", "values": {"sites": {"Ba": {"Vzz_1e21_V_per_m2": 14.0, "asymmetry": 0.92, "isotope": "137Ba", "quadrupole_coupling_size_MHz": 80.0, "highest_NQR_line_MHz": 45.2}, "Rh": {"Vzz_1e21_V_per_m2": 1.72, "asymmetry": 0.72}, "P1": {"Vzz_1e21_V_per_m2": 4.36, "asymmetry": 0.15}, "P2": {"Vzz_1e21_V_per_m2": 4.94, "asymmetry": 0.41}, "O1": {"Vzz_1e21_V_per_m2": 10.7, "asymmetry": 0.3, "Vzz_axis": "at 18° to its shortest bond (to P)", "isotope": "17O", "quadrupole_coupling_size_MHz": 6.65, "highest_NQR_line_MHz": 1.96}, "O2": {"Vzz_1e21_V_per_m2": 10.7, "asymmetry": 0.67, "Vzz_axis": "at 20° to its shortest bond (to P)", "isotope": "17O", "quadrupole_coupling_size_MHz": 6.65, "highest_NQR_line_MHz": 1.86}, "O3": {"Vzz_1e21_V_per_m2": 13.0, "asymmetry": 0.5, "Vzz_axis": "at 27° to its shortest bond (to P)", "isotope": "17O", "quadrupole_coupling_size_MHz": 8.05, "highest_NQR_line_MHz": 2.31}, "O4": {"Vzz_1e21_V_per_m2": 10.7, "asymmetry": 0.71, "Vzz_axis": "at 21° to its shortest bond (to P)", "isotope": "17O", "quadrupole_coupling_size_MHz": 6.61, "highest_NQR_line_MHz": 1.84}, "O5": {"Vzz_1e21_V_per_m2": 10.4, "asymmetry": 0.81, "Vzz_axis": "at 22° to its shortest bond (to P)", "isotope": "17O", "quadrupole_coupling_size_MHz": 6.43, "highest_NQR_line_MHz": 1.75}, "O6": {"Vzz_1e21_V_per_m2": 10.9, "asymmetry": 0.26, "Vzz_axis": "at 16° to its shortest bond (to P)", "isotope": "17O", "quadrupole_coupling_size_MHz": 6.76, "highest_NQR_line_MHz": 2.0}, "O7": {"Vzz_1e21_V_per_m2": 12.0, "asymmetry": 0.39, "Vzz_axis": "at 17° to its shortest bond (to P)", "isotope": "17O", "quadrupole_coupling_size_MHz": 7.45, "highest_NQR_line_MHz": 2.17}}}, "structure": {"cell": {"a": 6.181, "b": 6.226, "c": 7.775, "alpha": 97.14, "beta": 101.07, "gamma": 105.72}, "sites": [["Ba", "1a", 0, 0, 0], ["Rh", "2i", 0.3714, 0.6926, 0.2244], ["P", "2i", 0.18, 0.4563, 0.8012], ["P", "2i", 0.4788, 0.2486, 0.3346], ["O", "2i", 0.0658, 0.6966, 0.28], ["O", "2i", 0.2029, 0.6387, 0.9602], ["O", "2i", 0.264, 0.5918, 0.6518], ["O", "2i", 0.3076, 0.3603, 0.2383], ["O", "2i", 0.3262, 0.2988, 0.8442], ["O", "2i", 0.4329, 0.026, 0.2063], ["O", "2i", 0.454, 0.224, 0.5195]], "relaxed_in": "r²SCAN", "starting_structure": "a guess, made by putting other elements into another crystal's structure, and relaxing or resizing it with learned potentials"}, "ground_state": {"method": "r²SCAN", "program": "dft", "energy_above_hull_meV_per_atom": 0, "magnetic_order": "none"}, "notes_on_the_results": {"notes": ["By Löwdin's projections, O3's p orbital along the axis of Vzz holds 1.47 electrons, and the two across it 1.79 each on average; O6's p orbital along the axis of Vzz holds 1.51 electrons, and the two across it 1.77 each on average; O7's p orbital along the axis of Vzz holds 1.50 electrons, and the two across it 1.79 each on average. These counts move charge from anions to cations, so they compare only between sites with like neighbours, and to about 0.03 electron. In our tests such counts followed large changes of a gradient, but not always those of about 10%.", "Where the asymmetry is near 1, Vzz's sign and axis say little."]}, "run_times": {"this_property": ["r²SCAN single point with electric field gradients (21 atoms, 144 k-points): 12 s on 16 vCPUs (AMD EPYC).", "r²SCAN single point (21 atoms, 144 k-points): 20 s on 16 vCPUs (AMD EPYC).", "Together these used 8.5 vCPU-minutes."]}}